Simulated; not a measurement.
{"material": "amorphous Al₀.₆Si₀.₄O₁.₇ on InAs", "family": "amorphous insulators on silicon, germanium and other cubic channels", "design": {"channel": "InAs", "host": "Al", "guest": "Si", "share": 0.4, "nitrogen": 0}, "what": "one periodic stack of amorphous Al₀.₆Si₀.₄O₁.₇ and InAs(001), with two interfaces", "formula": "Al40In48As40O126Si27", "method": "A stack is periodic, with two abrupt interfaces on InAs(001), and has no native oxide, interlayer, hydrogen or fixed charge. Both of the channel's faces end in In. The insulator has just enough extra anions to take the electrons of the faces' cut bonds. The insulator was melted and quenched between the faces by the learned potential PET-MAD, with every mass set to 25 u, under restraints that keep the channel whole, its back bonds free of anions, the anions apart and the film unpolarised. Then r²SCAN relaxed it for up to about eight steps at one k-point, with the channel's inner planes held, and lined up the two sides by the potentials at their atoms. The insulator's edges are medians over 6 cells of the glass alone, which PET-MAD quenched and r²SCAN relaxed. They are from PBE0 with 1/ε∞ of exact exchange, in one snapshot of PET-MAD's zero-point and 300 K vibrations. The channel's edges are HSE06's at r²SCAN's lattice, with the valence edge raised as spin–orbit coupling raises r²SCAN's. The code is our DFT code, but for the channel's lattice and spin–orbit shift and the glass's ε∞, which are VASP's.", "check_against_measurements": {"summary": "This method failed its check, against internal photoemission from one group on 12 channels and photoemission from seven groups on silicon. Between channels, a change in the insulator's conduction edge over the channel's valence edge was 0.68 eV off (root mean square), where 0.5 was allowed and predicting no change gives 0.70. A change of insulator was 0.69 eV off for electrons, against 0.64, and 0.87 for holes, against 0.92. Without silica, both were about twice as far off as predicting no change. Against internal photoemission, the conduction edges of insulators other than silica lay 0.5 eV too low on silicon, on average, and 0.5 eV too high on germanium. Barriers for holes were 0.7 eV too high on average, and Al₂O₃'s and HfO₂'s on silicon 0.9 to 2.3 eV too high. Nine of the alloy channels weren't compared, SiGe among them. The channel's gap, which the barrier for electrons subtracts, is unchecked, as are the density, the permittivity and the bonds.", "properties": {}}, "caveats": ["The potential feels no long-range field, and it sets where the ions near the interface end up, and so the interface's dipole. Melting eight pairs again in r²SCAN moved their mean barriers by up to 0.7 eV, and the standard errors leave that out.", "A stack has a gap if r²SCAN gives it over 0.3 eV at its one k-point. The others are averaged in, and the mean is unsound if they are the majority.", "By our own rule, a cell is partly crystallised if its cations' strongest Bragg peak is over half a perfect crystal's. Glassy ones have 0.15 to 0.4 of it, and some lie between.", "The hybrid's gaps of these glasses can miss those of real films by about 2 eV either way. Silica's is 9.9 eV against a measured 8.9 (Afanas'ev and Stesmans, 2000)."], "against_photoemission": "This very pair wasn't compared. In the check's Al₂O₃ on InAs, the insulator's conduction edge over the channel's valence edge is 0.26 eV above one group's measured value, and the barrier for holes is 0.80 eV above what follows from that group's gap of the insulator. This design may miss by another amount.", "this_stack": {"electron_barrier_ev": 3.914, "hole_barrier_ev": 3.991, "r2scan_gap_at_one_k_point_ev": 1.154}, "mean_of_all_stacks": {"electron_barrier_ev": 4.294, "hole_barrier_ev": 3.61, "percent_with_a_gap": 100.0}, "partly_crystallised": false, "strongest_bragg_peak_of_the_cations": 0.179, "mean_atom_of_the_channel_faces": {"bonds_to_insulator_anions": 2.312, "bonds_to_insulator_cations": 0.375, "bonds_along_the_face": 0.0, "share_with_under_four_bonds": 0.062}, "largest_force_left_ev_angstrom": 0.139, "quench_ps": 13.8, "structure_from_learned_potential": {"lattice_angstrom": [[12.219, 0.0, 0.0], [0.0, 12.219, 0.0], [0.0, 0.0, 33.314]], "sites_fractional": [["In", 0.9988, 0.9984, 0.444], ["In", 0.2317, 0.2071, 0.4522], ["In", 0.0194, 0.5133, 0.4584], ["In", 0.2786, 0.7361, 0.4553], ["In", 0.4653, 0.981, 0.4559], ["In", 0.7689, 0.2893, 0.4655], ["In", 0.5101, 0.5356, 0.4608], ["In", 0.7462, 0.744, 0.4586], ["As", 0.1321, 0.3732, 0.4154], ["As", 0.3758, 0.1189, 0.4061], ["As", 0.1366, 0.8668, 0.4103], ["As", 0.3882, 0.6244, 0.4034], ["As", 0.622, 0.3831, 0.4175], ["As", 0.8627, 0.1415, 0.4138], ["As", 0.6247, 0.8804, 0.4154], ["As", 0.8805, 0.6276, 0.4136], ["In", 0.9993, 0.2532, 0.3678], ["In", 0.2448, 0.9951, 0.3636], ["In", 0.0027, 0.7516, 0.3666], ["In", 0.2498, 0.4978, 0.3659], ["In", 0.5073, 0.2572, 0.3672], ["In", 0.7497, 0.0051, 0.3678], ["In", 0.5103, 0.7597, 0.3644], ["In", 0.7496, 0.5012, 0.3686], ["As", 0.125, 0.125, 0.3209], ["As", 0.375, 0.375, 0.3209], ["As", 0.125, 0.625, 0.3209], ["As", 0.375, 0.875, 0.3209], ["As", 0.625, 0.125, 0.3209], ["As", 0.875, 0.375, 0.3209], ["As", 0.625, 0.625, 0.3209], ["As", 0.875, 0.875, 0.3209], ["In", 0.0, 0.0, 0.2751], ["In", 0.25, 0.25, 0.2751], ["In", 0.0, 0.5, 0.2751], ["In", 0.25, 0.75, 0.2751], ["In", 0.5, 0.0, 0.2751], ["In", 0.75, 0.25, 0.2751], ["In", 0.5, 0.5, 0.2751], ["In", 0.75, 0.75, 0.2751], ["As", 0.125, 0.375, 0.2292], ["As", 0.375, 0.125, 0.2292], ["As", 0.125, 0.875, 0.2292], ["As", 0.375, 0.625, 0.2292], ["As", 0.625, 0.375, 0.2292], ["As", 0.875, 0.125, 0.2292], ["As", 0.625, 0.875, 0.2292], ["As", 0.875, 0.625, 0.2292], ["In", 0.0, 0.25, 0.1834], ["In", 0.25, 0.0, 0.1834], ["In", 0.0, 0.75, 0.1834], ["In", 0.25, 0.5, 0.1834], ["In", 0.5, 0.25, 0.1834], ["In", 0.75, 0.0, 0.1834], ["In", 0.5, 0.75, 0.1834], ["In", 0.75, 0.5, 0.1834], ["As", 0.125, 0.125, 0.1375], ["As", 0.375, 0.375, 0.1375], ["As", 0.125, 0.625, 0.1375], ["As", 0.375, 0.875, 0.1375], ["As", 0.625, 0.125, 0.1375], ["As", 0.875, 0.375, 0.1375], ["As", 0.625, 0.625, 0.1375], ["As", 0.875, 0.875, 0.1375], ["In", 0.0021, 0.998, 0.0925], ["In", 0.2459, 0.2553, 0.093], ["In", 0.9976, 0.4995, 0.0901], ["In", 0.2557, 0.7445, 0.0933], ["In", 0.507, 0.0021, 0.0915], ["In", 0.7539, 0.2451, 0.092], ["In", 0.5002, 0.5018, 0.0929], ["In", 0.7539, 0.748, 0.093], ["As", 0.1145, 0.3637, 0.0459], ["As", 0.3948, 0.1495, 0.0495], ["As", 0.1312, 0.8686, 0.0494], ["As", 0.3839, 0.6316, 0.0444], ["As", 0.647, 0.3956, 0.0492], ["As", 0.8798, 0.1207, 0.0464], ["As", 0.6518, 0.8902, 0.0486], ["As", 0.8619, 0.6207, 0.0438], ["In", 0.9891, 0.2339, 0.9927], ["In", 0.2444, 0.0308, 0.0194], ["In", 0.0063, 0.7373, 0.0055], ["In", 0.2495, 0.4917, 0.0082], ["In", 0.4989, 0.3074, 0.0061], ["In", 0.8012, 0.9745, 0.9953], ["In", 0.5081, 0.7857, 0.0082], ["In", 0.6945, 0.5552, 0.9921], ["O", 0.3893, 0.5793, 0.935], ["O", 0.898, 0.9057, 0.4799], ["O", 0.9108, 0.7526, 0.775], ["Al", 0.8098, 0.9222, 0.611], ["O", 0.1186, 0.797, 0.7583], ["O", 0.2243, 0.3223, 0.8516], ["O", 0.6093, 0.681, 0.5589], ["Si", 0.5936, 0.3235, 0.5438], ["O", 0.0906, 0.22, 0.7906], ["Al", 0.9014, 0.745, 0.65], ["O", 0.4275, 0.624, 0.6833], ["Si", 0.6257, 0.7352, 0.923], ["O", 0.2886, 0.5909, 0.6253], ["O", 0.9813, 0.3216, 0.7338], ["O", 0.795, 0.1726, 0.8921], ["Al", 0.9706, 0.8845, 0.9187], ["O", 0.5966, 0.2266, 0.6605], ["O", 0.2557, 0.0532, 0.86], ["O", 0.0675, 0.2661, 0.5328], ["O", 0.374, 0.3258, 0.7921], ["O", 0.4952, 0.764, 0.9213], ["Si", 0.9595, 0.5162, 0.6225], ["O", 0.3128, 0.219, 0.5868], ["O", 0.1733, 0.2067, 0.9159], ["O", 0.7331, 0.1083, 0.7052], ["O", 0.8873, 0.9508, 0.5606], ["O", 0.253, 0.2735, 0.6602], ["O", 0.6061, 0.2351, 0.925], ["O", 0.0804, 0.62, 0.8334], ["Al", 0.2169, 0.8274, 0.7942], ["Si", 0.024, 0.0136, 0.7127], ["O", 0.2115, 0.609, 0.5523], ["Si", 0.7785, 0.7842, 0.7834], ["O", 0.0238, 0.6036, 0.9186], ["Al", 0.1246, 0.14, 0.5232], ["Si", 0.0855, 0.5331, 0.7964], ["O", 0.4337, 0.3812, 0.6266], ["Al", 0.4685, 0.9255, 0.7021], ["O", 0.6563, 0.3062, 0.5866], ["Si", 0.3992, 0.991, 0.7853], ["Al", 0.5037, 0.3483, 0.6673], ["O", 0.9804, 0.1286, 0.9404], ["O", 0.4469, 0.9934, 0.8309], ["O", 0.4039, 0.3147, 0.7086], ["Al", 0.899, 0.4663, 0.535], ["O", 0.1252, 0.1302, 0.9949], ["Si", 0.8261, 0.1096, 0.6697], ["O", 0.5483, 0.881, 0.533], ["Si", 0.1977, 0.5433, 0.5959], ["O", 0.1752, 0.4489, 0.9331], ["Si", 0.0669, 0.5138, 0.9489], ["O", 0.46, 0.3777, 0.9031], ["O", 0.32, 0.7249, 0.7936], ["O", 0.5782, 0.1017, 0.5769], ["Si", 0.6894, 0.7907, 0.6944], ["O", 0.8067, 0.3906, 0.8886], ["Al", 0.8802, 0.4099, 0.7652], ["O", 0.5624, 0.4648, 0.9655], ["O", 0.535, 0.6349, 0.7536], ["Al", 0.367, 0.637, 0.8347], ["O", 0.3707, 0.3942, 0.9756], ["Si", 0.6427, 0.8056, 0.553], ["Si", 0.3491, 0.9207, 0.9476], ["Al", 0.098, 0.2337, 0.8411], ["Al", 0.4329, 0.2447, 0.7561], ["O", 0.3405, 0.9125, 0.6825], ["O", 0.7641, 0.0673, 0.628], ["O", 0.8654, 0.2302, 0.6604], ["O", 0.7969, 0.2761, 0.9625], ["O", 0.0085, 0.5502, 0.5197], ["O", 0.2364, 0.0669, 0.6309], ["O", 0.6458, 0.623, 0.9014], ["Al", 0.6088, 0.5924, 0.8018], ["O", 0.6614, 0.5038, 0.8444], ["O", 0.7359, 0.0283, 0.511], ["Si", 0.2759, 0.3519, 0.6971], ["O", 0.2757, 0.9508, 0.7842], ["O", 0.5999, 0.295, 0.8468], ["Al", 0.75, 0.5339, 0.889], ["O", 0.3179, 0.7042, 0.8756], ["O", 0.7011, 0.8291, 0.9041], ["O", 0.8492, 0.5382, 0.7461], ["O", 0.5744, 0.8466, 0.686], ["O", 0.056, 0.7852, 0.5446], ["Si", 0.3854, 0.0496, 0.8696], ["Al", 0.6183, 0.0923, 0.5269], ["O", 0.0989, 0.2259, 0.612], ["Si", 0.6729, 0.3856, 0.8235], ["Al", 0.1261, 0.9945, 0.8597], ["O", 0.7948, 0.8742, 0.8188], ["Si", 0.7305, 0.1844, 0.934], ["O", 0.4653, 0.8881, 0.7592], ["O", 0.5182, 0.059, 0.7003], ["O", 0.0247, 0.3349, 0.8714], ["O", 0.928, 0.8628, 0.969], ["O", 0.1974, 0.4636, 0.7938], ["Al", 0.4608, 0.7446, 0.7763], ["Si", 0.3023, 0.602, 0.6734], ["O", 0.8746, 0.5596, 0.8604], ["Si", 0.5265, 0.2685, 0.8874], ["O", 0.9304, 0.7784, 0.8833], ["O", 0.2499, 0.005, 0.9569], ["O", 0.372, 0.7431, 0.5569], ["O", 0.6943, 0.8664, 0.5907], ["O", 0.1382, 0.6564, 0.4737], ["Al", 0.2273, 0.9895, 0.5831], ["Al", 0.3909, 0.1444, 0.5422], ["O", 0.6402, 0.7152, 0.9729], ["O", 0.3609, 0.4976, 0.839], ["O", 0.6762, 0.6602, 0.6902], ["O", 0.422, 0.9205, 0.9882], ["O", 0.9842, 0.4426, 0.8035], ["Al", 0.094, 0.666, 0.5236], ["O", 0.883, 0.6217, 0.6253], ["O", 0.4415, 0.1702, 0.8776], ["O", 0.6566, 0.2361, 0.5127], ["Si", 0.3532, 0.6192, 0.5421], ["O", 0.7309, 0.8249, 0.7405], ["O", 0.7491, 0.8133, 0.519], ["O", 0.95, 0.4439, 0.6622], ["O", 0.0979, 0.1098, 0.4725], ["Al", 0.8951, 0.3406, 0.6898], ["O", 0.9604, 0.4235, 0.5838], ["O", 0.7855, 0.8294, 0.6627], ["O", 0.924, 0.0272, 0.6808], ["O", 0.1094, 0.9202, 0.6922], ["Al", 0.6511, 0.1777, 0.6105], ["O", 0.7918, 0.5234, 0.944], ["O", 0.4877, 0.0883, 0.5043], ["O", 0.9814, 0.4086, 0.958], ["O", 0.8841, 0.3918, 0.4897], ["Al", 0.1138, 0.7688, 0.7071], ["O", 0.101, 0.8827, 0.8259], ["O", 0.8018, 0.3597, 0.811], ["O", 0.9785, 0.7208, 0.6956], ["O", 0.0833, 0.1321, 0.7169], ["Al", 0.0306, 0.8905, 0.5767], ["Si", 0.4479, 0.4604, 0.9416], ["O", 0.9444, 0.8565, 0.6197], ["O", 0.5025, 0.6781, 0.8231], ["O", 0.9794, 0.9728, 0.755], ["Si", 0.0885, 0.2437, 0.7441], ["O", 0.6475, 0.6191, 0.4816], ["Al", 0.1288, 0.0909, 0.9422], ["O", 0.7141, 0.0731, 0.9587], ["O", 0.0814, 0.569, 0.6159], ["O", 0.1045, 0.5853, 0.9886], ["Al", 0.3696, 0.3693, 0.5807], ["Al", 0.1589, 0.3382, 0.9009], ["O", 0.0674, 0.5883, 0.7536], ["Al", 0.9411, 0.64, 0.7395], ["Al", 0.0077, 0.8603, 0.7841], ["Al", 0.8468, 0.393, 0.939], ["O", 0.5812, 0.243, 0.738], ["O", 0.7184, 0.68, 0.8004], ["O", 0.1701, 0.8828, 0.611], ["Si", 0.2931, 0.4003, 0.8185], ["O", 0.266, 0.4809, 0.6917], ["O", 0.3786, 0.6145, 0.4942], ["O", 0.7894, 0.5379, 0.5494], ["O", 0.1992, 0.3082, 0.7326], ["O", 0.3521, 0.9937, 0.5586], ["O", 0.3604, 0.8692, 0.4845], ["Al", 0.9083, 0.4135, 0.8501], ["O", 0.2695, 0.168, 0.5125], ["O", 0.593, 0.4451, 0.5245], ["Al", 0.651, 0.3764, 0.7338], ["O", 0.2056, 0.4118, 0.5857], ["O", 0.0317, 0.1089, 0.8562], ["O", 0.3032, 0.7929, 0.9444], ["O", 0.7863, 0.3491, 0.7259], ["Al", 0.5547, 0.5957, 0.7021], ["O", 0.8763, 0.9697, 0.893], ["O", 0.2216, 0.6973, 0.689], ["Al", 0.8051, 0.8598, 0.8706], ["Al", 0.9835, 0.6469, 0.8714], ["Al", 0.2226, 0.9367, 0.6576], ["Si", 0.8224, 0.9312, 0.518], ["Si", 0.2229, 0.1987, 0.6228], ["Al", 0.9199, 0.1069, 0.8928], ["Si", 0.6082, 0.1489, 0.7022], ["O", 0.6176, 0.432, 0.7808], ["Al", 0.4067, 0.8687, 0.5356], ["O", 0.4078, 0.9696, 0.9078], ["Si", 0.3754, 0.7059, 0.918], ["O", 0.5795, 0.4472, 0.6962], ["O", 0.11, 0.0221, 0.5555], ["O", 0.4617, 0.2871, 0.5461], ["O", 0.4114, 0.1091, 0.7658], ["Al", 0.0779, 0.3304, 0.5777], ["O", 0.0926, 0.9576, 0.91], ["O", 0.3897, 0.5047, 0.5609], ["Al", 0.6641, 0.5711, 0.5327]]}, "structure_after_r2scan": {"lattice_angstrom": [[12.219, 0.0, 0.0], [0.0, 12.219, 0.0], [0.0, 0.0, 33.314]], "sites_fractional": [["In", 0.9885, 0.9905, 0.4447], ["In", 0.2237, 0.1997, 0.4536], ["In", 0.01, 0.5065, 0.4584], ["In", 0.2702, 0.7273, 0.456], ["In", 0.4562, 0.9737, 0.4568], ["In", 0.7592, 0.2823, 0.466], ["In", 0.5004, 0.5287, 0.4619], ["In", 0.7381, 0.738, 0.4591], ["As", 0.1287, 0.3688, 0.4164], ["As", 0.3701, 0.1151, 0.4072], ["As", 0.1307, 0.8628, 0.4118], ["As", 0.3844, 0.6209, 0.4037], ["As", 0.6153, 0.3789, 0.4179], ["As", 0.8577, 0.1379, 0.4142], ["As", 0.6192, 0.8772, 0.4165], ["As", 0.8744, 0.6244, 0.4138], ["In", 0.9965, 0.2496, 0.3684], ["In", 0.2402, 0.9908, 0.3644], ["In", 0.9991, 0.7483, 0.367], ["In", 0.2459, 0.494, 0.3665], ["In", 0.5028, 0.2522, 0.3678], ["In", 0.7456, 0.0014, 0.3683], ["In", 0.5071, 0.7569, 0.3649], ["In", 0.7453, 0.4969, 0.369], ["As", 0.125, 0.125, 0.3209], ["As", 0.375, 0.375, 0.3209], ["As", 0.125, 0.625, 0.3209], ["As", 0.375, 0.875, 0.3209], ["As", 0.625, 0.125, 0.3209], ["As", 0.875, 0.375, 0.3209], ["As", 0.625, 0.625, 0.3209], ["As", 0.875, 0.875, 0.3209], ["In", 0.0, 0.0, 0.2751], ["In", 0.25, 0.25, 0.2751], ["In", 0.0, 0.5, 0.2751], ["In", 0.25, 0.75, 0.2751], ["In", 0.5, 0.0, 0.2751], ["In", 0.75, 0.25, 0.2751], ["In", 0.5, 0.5, 0.2751], ["In", 0.75, 0.75, 0.2751], ["As", 0.125, 0.375, 0.2292], ["As", 0.375, 0.125, 0.2292], ["As", 0.125, 0.875, 0.2292], ["As", 0.375, 0.625, 0.2292], ["As", 0.625, 0.375, 0.2292], ["As", 0.875, 0.125, 0.2292], ["As", 0.625, 0.875, 0.2292], ["As", 0.875, 0.625, 0.2292], ["In", 0.0, 0.25, 0.1834], ["In", 0.25, 0.0, 0.1834], ["In", 0.0, 0.75, 0.1834], ["In", 0.25, 0.5, 0.1834], ["In", 0.5, 0.25, 0.1834], ["In", 0.75, 0.0, 0.1834], ["In", 0.5, 0.75, 0.1834], ["In", 0.75, 0.5, 0.1834], ["As", 0.125, 0.125, 0.1375], ["As", 0.375, 0.375, 0.1375], ["As", 0.125, 0.625, 0.1375], ["As", 0.375, 0.875, 0.1375], ["As", 0.625, 0.125, 0.1375], ["As", 0.875, 0.375, 0.1375], ["As", 0.625, 0.625, 0.1375], ["As", 0.875, 0.875, 0.1375], ["In", 0.0013, 0.9979, 0.092], ["In", 0.2476, 0.2539, 0.0924], ["In", 0.001, 0.495, 0.0889], ["In", 0.2579, 0.7406, 0.0929], ["In", 0.5119, 0.9954, 0.092], ["In", 0.7521, 0.2477, 0.0905], ["In", 0.5025, 0.4975, 0.0911], ["In", 0.7582, 0.743, 0.0927], ["As", 0.1202, 0.3609, 0.043], ["As", 0.391, 0.1349, 0.0499], ["As", 0.1252, 0.859, 0.0497], ["As", 0.3838, 0.6271, 0.0428], ["As", 0.6394, 0.3894, 0.0428], ["As", 0.8758, 0.1178, 0.0457], ["As", 0.6563, 0.886, 0.0482], ["As", 0.8572, 0.6098, 0.0425], ["In", 0.9937, 0.2251, 0.993], ["In", 0.2426, 0.0147, 0.0194], ["In", 0.002, 0.7281, 0.0052], ["In", 0.2552, 0.4887, 0.0025], ["In", 0.4987, 0.2714, 0.0035], ["In", 0.8006, 0.9697, 0.993], ["In", 0.5098, 0.7806, 0.0091], ["In", 0.6845, 0.5537, 0.9886], ["O", 0.3707, 0.564, 0.9351], ["O", 0.8833, 0.8995, 0.4802], ["O", 0.8967, 0.7406, 0.7758], ["Al", 0.7958, 0.9132, 0.612], ["O", 0.1024, 0.7868, 0.7586], ["O", 0.2121, 0.3068, 0.8517], ["O", 0.5969, 0.672, 0.5592], ["Si", 0.5802, 0.3171, 0.5444], ["O", 0.0724, 0.2059, 0.7903], ["Al", 0.8863, 0.7346, 0.6507], ["O", 0.4132, 0.6127, 0.6836], ["Si", 0.6245, 0.745, 0.9193], ["O", 0.2737, 0.5781, 0.6262], ["O", 0.965, 0.3095, 0.7337], ["O", 0.7852, 0.1639, 0.8946], ["Al", 0.963, 0.8723, 0.9176], ["O", 0.5827, 0.2174, 0.6618], ["O", 0.2479, 0.0406, 0.8611], ["O", 0.0523, 0.2565, 0.5325], ["O", 0.3628, 0.3121, 0.7929], ["O", 0.4957, 0.7274, 0.9092], ["Si", 0.9446, 0.5056, 0.6227], ["O", 0.3014, 0.2098, 0.5881], ["O", 0.1644, 0.1952, 0.9204], ["O", 0.7186, 0.0977, 0.7063], ["O", 0.8737, 0.9431, 0.5614], ["O", 0.2345, 0.2663, 0.6603], ["O", 0.5922, 0.2283, 0.9277], ["O", 0.0762, 0.6124, 0.8309], ["Al", 0.1996, 0.8131, 0.7953], ["Si", 0.0076, 0.002, 0.7129], ["O", 0.198, 0.5998, 0.5531], ["Si", 0.763, 0.7671, 0.7849], ["O", 0.0271, 0.5898, 0.9151], ["Al", 0.1119, 0.1311, 0.5235], ["Si", 0.077, 0.521, 0.7952], ["O", 0.4204, 0.3707, 0.6282], ["Al", 0.4541, 0.9144, 0.7024], ["O", 0.6426, 0.2989, 0.5873], ["Si", 0.383, 0.9773, 0.7851], ["Al", 0.4895, 0.3383, 0.6691], ["O", 0.9706, 0.1132, 0.9419], ["O", 0.4366, 0.9816, 0.8297], ["O", 0.3877, 0.3009, 0.7092], ["Al", 0.8881, 0.4589, 0.5348], ["O", 0.1169, 0.1066, 0.996], ["Si", 0.8102, 0.1004, 0.6703], ["O", 0.5353, 0.8713, 0.5337], ["Si", 0.1834, 0.5321, 0.5964], ["O", 0.1721, 0.4336, 0.9346], ["Si", 0.0636, 0.5044, 0.948], ["O", 0.4442, 0.3637, 0.902], ["O", 0.3026, 0.7108, 0.7935], ["O", 0.5636, 0.0956, 0.5776], ["Si", 0.6752, 0.7786, 0.6961], ["O", 0.7985, 0.3876, 0.8884], ["Al", 0.8675, 0.3996, 0.7661], ["O", 0.5726, 0.4866, 0.9472], ["O", 0.5167, 0.6221, 0.7543], ["Al", 0.3485, 0.6246, 0.835], ["O", 0.392, 0.3893, 0.9774], ["Si", 0.63, 0.797, 0.5539], ["Si", 0.3508, 0.9102, 0.9474], ["Al", 0.0826, 0.225, 0.8403], ["Al", 0.4162, 0.2299, 0.7563], ["O", 0.3257, 0.9033, 0.683], ["O", 0.7487, 0.0581, 0.6287], ["O", 0.8468, 0.2221, 0.6613], ["O", 0.7837, 0.278, 0.9626], ["O", 0.9961, 0.5444, 0.5198], ["O", 0.2225, 0.0576, 0.6315], ["O", 0.7056, 0.6755, 0.8906], ["Al", 0.5907, 0.5802, 0.8032], ["O", 0.6456, 0.4996, 0.8501], ["O", 0.7222, 0.0217, 0.5118], ["Si", 0.2605, 0.3408, 0.698], ["O", 0.2599, 0.936, 0.7858], ["O", 0.5937, 0.2852, 0.8493], ["Al", 0.7512, 0.539, 0.8881], ["O", 0.299, 0.691, 0.8763], ["O", 0.6755, 0.8633, 0.9093], ["O", 0.8409, 0.5255, 0.745], ["O", 0.5602, 0.8345, 0.6873], ["O", 0.043, 0.7789, 0.5443], ["Si", 0.3784, 0.0362, 0.8693], ["Al", 0.6058, 0.0878, 0.5278], ["O", 0.0853, 0.2145, 0.6113], ["Si", 0.6643, 0.3815, 0.8285], ["Al", 0.1166, 0.9851, 0.86], ["O", 0.7731, 0.8519, 0.8221], ["Si", 0.7206, 0.1823, 0.9363], ["O", 0.4479, 0.8745, 0.7591], ["O", 0.5049, 0.0477, 0.7006], ["O", 0.0159, 0.3252, 0.872], ["O", 0.9235, 0.8529, 0.9683], ["O", 0.1877, 0.4492, 0.7934], ["Al", 0.4431, 0.7314, 0.7766], ["Si", 0.2877, 0.5906, 0.6743], ["O", 0.8737, 0.5502, 0.8578], ["Si", 0.5156, 0.257, 0.8884], ["O", 0.9216, 0.7654, 0.8841], ["O", 0.2476, 0.9894, 0.9565], ["O", 0.3576, 0.7339, 0.5572], ["O", 0.6805, 0.8572, 0.5918], ["O", 0.1284, 0.6495, 0.4742], ["Al", 0.2132, 0.9799, 0.5835], ["Al", 0.3788, 0.1357, 0.5435], ["O", 0.6301, 0.7131, 0.9681], ["O", 0.3477, 0.4849, 0.8397], ["O", 0.6613, 0.6481, 0.6913], ["O", 0.4286, 0.9156, 0.9865], ["O", 0.9765, 0.43, 0.803], ["Al", 0.0824, 0.6591, 0.524], ["O", 0.8689, 0.6119, 0.6255], ["O", 0.4351, 0.1561, 0.8775], ["O", 0.6436, 0.2305, 0.5132], ["Si", 0.3393, 0.6093, 0.543], ["O", 0.7168, 0.8122, 0.7421], ["O", 0.7363, 0.8064, 0.52], ["O", 0.9334, 0.4324, 0.6621], ["O", 0.0898, 0.1013, 0.4725], ["Al", 0.8758, 0.3327, 0.6908], ["O", 0.9472, 0.4139, 0.5836], ["O", 0.771, 0.818, 0.6642], ["O", 0.9086, 0.0178, 0.6807], ["O", 0.0937, 0.9094, 0.6924], ["Al", 0.6366, 0.1708, 0.6116], ["O", 0.7897, 0.5264, 0.9419], ["O", 0.4752, 0.0815, 0.5053], ["O", 0.9745, 0.4035, 0.9572], ["O", 0.8749, 0.3865, 0.4889], ["Al", 0.0996, 0.7584, 0.7075], ["O", 0.0856, 0.8731, 0.8264], ["O", 0.791, 0.3561, 0.8128], ["O", 0.9649, 0.7102, 0.6959], ["O", 0.068, 0.1201, 0.7167], ["Al", 0.0159, 0.8818, 0.5774], ["Si", 0.4492, 0.4538, 0.9388], ["O", 0.9292, 0.8457, 0.6201], ["O", 0.4848, 0.6663, 0.8236], ["O", 0.9621, 0.9607, 0.755], ["Si", 0.0719, 0.2317, 0.7438], ["O", 0.6392, 0.612, 0.4816], ["Al", 0.1213, 0.0733, 0.9433], ["O", 0.7024, 0.0758, 0.9634], ["O", 0.0672, 0.5575, 0.6165], ["O", 0.1012, 0.5795, 0.9867], ["Al", 0.3574, 0.3601, 0.5821], ["Al", 0.1511, 0.3231, 0.9022], ["O", 0.0575, 0.5756, 0.7523], ["Al", 0.9304, 0.6291, 0.7399], ["Al", 0.9917, 0.8499, 0.7847], ["Al", 0.8385, 0.3918, 0.9389], ["O", 0.565, 0.2313, 0.7397], ["O", 0.7057, 0.6573, 0.7976], ["O", 0.1547, 0.8744, 0.6117], ["Si", 0.2817, 0.3864, 0.8192], ["O", 0.2519, 0.4703, 0.6932], ["O", 0.3653, 0.6032, 0.4951], ["O", 0.7772, 0.5273, 0.5495], ["O", 0.1834, 0.2955, 0.7331], ["O", 0.3385, 0.9841, 0.5593], ["O", 0.3507, 0.8614, 0.4849], ["Al", 0.9017, 0.4054, 0.8505], ["O", 0.2572, 0.1602, 0.5141], ["O", 0.5789, 0.4387, 0.5248], ["Al", 0.6342, 0.366, 0.7377], ["O", 0.191, 0.4011, 0.5856], ["O", 0.022, 0.0997, 0.8578], ["O", 0.3152, 0.7796, 0.9458], ["O", 0.7691, 0.3384, 0.7282], ["Al", 0.5395, 0.5843, 0.7033], ["O", 0.8675, 0.9558, 0.8922], ["O", 0.2074, 0.687, 0.6892], ["Al", 0.7849, 0.8394, 0.8746], ["Al", 0.9804, 0.6382, 0.8697], ["Al", 0.2076, 0.928, 0.6583], ["Si", 0.8087, 0.9245, 0.5188], ["Si", 0.2092, 0.1893, 0.6232], ["Al", 0.9081, 0.0936, 0.8946], ["Si", 0.5938, 0.1387, 0.7034], ["O", 0.6063, 0.4256, 0.7851], ["Al", 0.3939, 0.8597, 0.5364], ["O", 0.4058, 0.954, 0.9062], ["Si", 0.3703, 0.6893, 0.9161], ["O", 0.563, 0.4353, 0.6994], ["O", 0.0964, 0.0131, 0.5559], ["O", 0.4486, 0.28, 0.5468], ["O", 0.391, 0.0946, 0.7647], ["Al", 0.0638, 0.3201, 0.5775], ["O", 0.0854, 0.9459, 0.9102], ["O", 0.3753, 0.4953, 0.5622], ["Al", 0.653, 0.5633, 0.5329]]}, "definitions": "The barrier for holes is the channel's valence edge less the insulator's, and that for electrons is the insulator's conduction edge less the channel's. By our own rule, the glass's valence edge passes over one filled level for every 20 anions, which in oxides usually puts it 0.2 to 0.7 eV under the highest, and with nitrogen can put it further. Its conduction edge passes over up to as many empty levels that are spread over fewer than ten atoms.", "run_times": ["r²SCAN and HSE06 on the channel's crystal in our DFT code (8 atoms): 52 s on 16 vCPUs (AMD EPYC).", "melt, quench and vibrations of the glass with PET-MAD, 6 runs (116 atoms): 2,317 to 2,415 s each on 4 vCPUs (AMD EPYC).", "r²SCAN relaxation of the glass in our DFT code, 6 runs (116 atoms): 118 to 211 s each on 16 vCPUs (AMD EPYC, Intel Xeon).", "levels of the glass in our DFT code, once with HSE06 and twice with dielectric-dependent PBE0, 6 runs (116 atoms): 167 to 314 s each on 16 vCPUs (AMD EPYC, Intel Xeon).", "melt and quench of the insulator on the channel with PET-MAD, 10 runs (281 atoms): 688 to 1,924 s each on 16 vCPUs (AMD EPYC, Intel Xeon).", "r²SCAN relaxation of the stack in our DFT code, 10 runs (281 atoms): 250 to 526 s each on 16 vCPUs (AMD EPYC, Intel Xeon)."]}